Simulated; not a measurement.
{"formula": "Zr5Ge2As2", "space_group": "Cmce", "property": "electric field gradients and quadrupole couplings", "method": {"name": "r²SCAN", "program": "dft", "known_error": "In our tests on 74 crystals, 83 quadrupole couplings of various elements lay typically 10% from the measured ones, and within 25% four times in five, though small ones can be far off."}, "notes": ["The gradients are for atoms at rest. Vzz is the tensor's principal value of largest size. A coupling is the size of eQVzz/h, for the isotope's tabulated quadrupole moment Q (Stone, IAEA, INDC(NDS)-0833, 2021). A site's number counts its element's sites in the structure's order."], "caution": "Some of these results are doubtful; see the notes after them.", "values": {"sites": {"Zr1": {"Vzz_1e21_V_per_m2": 2.96, "asymmetry": 0.31, "isotope": "91Zr", "quadrupole_coupling_size_MHz": 12.6, "highest_NQR_line_MHz": 3.71}, "Zr2": {"Vzz_1e21_V_per_m2": -3.41, "asymmetry": 0.6, "isotope": "91Zr", "quadrupole_coupling_size_MHz": 14.5, "highest_NQR_line_MHz": 4.11}, "Ge": {"Vzz_1e21_V_per_m2": 7.38, "asymmetry": 0.32, "isotope": "73Ge", "quadrupole_coupling_size_MHz": 35.0, "highest_NQR_line_MHz": 5.78}, "As": {"Vzz_1e21_V_per_m2": 4.05, "asymmetry": 0.86, "Vzz_axis": "at 90° to its shortest bond (to Zr)", "isotope": "75As", "quadrupole_coupling_size_MHz": 30.4, "highest_NQR_line_MHz": 17.0}}}, "structure": {"cell": {"a": 13.665, "b": 7.2, "c": 7.145}, "sites": [["Zr", "4a", 0, 0, 0], ["Zr", "16g", 0.1371, 0.1642, 0.3357], ["Ge", "8f", 0, 0.1313, 0.6305], ["As", "8d", 0.2013, 0, 0]], "relaxed_in": "r²SCAN", "starting_structure": "a calculated one from the Alexandria database"}, "ground_state": {"method": "r²SCAN", "program": "dft", "energy_above_hull_meV_per_atom": 0, "magnetic_order": "none"}, "notes_on_the_results": {"notes": ["By Löwdin's projections, As's p orbital along the axis of Vzz holds 1.27 electrons, and the two across it 1.29 each on average. These counts move charge from anions to cations, so they compare only between sites with like neighbours, and to about 0.03 electron. In our tests an imbalance of under 0.2 electron followed the gradient poorly.", "At Zr1, Zr2 and Ge, a coarser mesh of k-points may change the gradient by up to a quarter, or by 0.04 × 10²¹ V/m² where it is small.", "Where the asymmetry is near 1, Vzz's sign and axis say little."]}, "run_times": {"this_property": ["r²SCAN single point with electric field gradients, 2 runs (18 atoms): 20 s (256 k-points) and 36 s (640 k-points) on 16 vCPUs (AMD EPYC).", "r²SCAN single point (18 atoms, 256 k-points): 26 s on 16 vCPUs (AMD EPYC).", "Together these used 22 vCPU-minutes."]}}